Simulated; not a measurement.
{"formula": "YSc5N6", "space_group": "C2/m", "property": "point defect", "of": {"defect": "Mg on Y's site"}, "method": {"name": "DD-RSH-CAM supercell at one k-point, with the atoms held where r²SCAN left them after a search in PBEsol, and corrected for its size", "program": "VASP 6.6.1, with our DFT code for the band gap and the permittivities, and pydefect 0.10.1 for the correction", "known_error": "Four deep acceptors' levels were 0.4 to 1.2 eV deeper than measured."}, "notes": ["Charges from +1 to −1 were calculated, in a supercell of 72 atoms whose images lie 9.7 Å apart. There, at one mean-value k-point, away from Γ, VASP relaxed nine defect structures with PBEsol, and then, with r²SCAN, the best at each charge that the defect held. A relaxation stops, often at its first step in the second functional, once it is predicted to gain under 4 meV more in the first or 8 meV in the second, and that gain is counted. One that runs out of steps may have up to 50 meV left. The size correction (after Kumagai and Oba) uses a static permittivity of 61 to 68 by axis.", "Only the nearest neighbours are listed, so longer bonds may be left out.", "A shallow level's depth isn't the hybrid's own, since the model takes its mass and permittivity from the study in r²SCAN."], "caution": "Some of these results are doubtful; see the notes after them.", "values": {"host_band_gap_eV": 0.97, "stable_charges": [0, -1], "transition_levels": [{"charges": "0/-1", "above_valence_band_eV": 0.0, "below_conduction_band_eV": 0.97, "kind": "shallow acceptor"}]}, "structure": {"cell": {"a": 5.6, "b": 9.701, "c": 5.595, "beta": 109.46}, "sites": [["Y", "2a", 0, 0, 0], ["Sc", "2d", 0, 0.5, 0.5], ["Sc", "4g", 0, 0.3337, 0], ["Sc", "4h", 0, 0.1689, 0.5], ["N", "4i", 0.2582, 0, 0.7446], ["N", "8j", 0.2434, 0.3284, 0.7453]], "relaxed_in": "r²SCAN", "starting_structure": "a calculated one from the Alexandria database"}, "ground_state": {"method": "r²SCAN", "program": "our DFT code", "energy_above_hull_meV_per_atom": 39, "magnetic_order": "none"}, "notes_on_the_results": {"notes": ["VASP then ran DD-RSH-CAM on two of the defect's structures and on the perfect cell, with the atoms held. Those are the states that were stable in r²SCAN or might become so, and the hybrid hasn't tested any other charge. The valence-band top is the perfect cell's highest level, moved by r²SCAN's step from its k-point to the true top, and the gap of 1.0 eV is DD-RSH-CAM's by our DFT code. DD-RSH-CAM's share of exact exchange falls from 100% at short range to 10% at long range, which is the inverse of the crystal's electronic permittivity, and is half way between at 0.3 Å.", "As the Fermi level rises through the gap, the defect's charge goes from 0 to −1. (0/−1) is shallow: no deeper state of its hole was found, and a hydrogen-like model with a calculated band mass of 0.45 free-electron masses binds it by under 0.01 eV. No positive state was found to be stable in the gap.", "Counting from the valence-band top, the study from r²SCAN's energies, in HSE06's gap of 1.0 eV, has (0/−1) shallow, under 0.01 eV from the valence-band top by a hydrogen-like model.", "At a charge of −1, it has 6 N at 2.31 Å, where Y had 6 N at 2.35 Å.", "In DD-RSH-CAM some of the charge is in a band at a charge of 0, so that state is left out.", "These further numbers aren't settled. A state at a charge of 0 isn't counted, since some of the charge is in a band. If it is counted, then by DD-RSH-CAM's own states, at 0 and −1, (0/−1) lies 0.18 eV inside the valence band. The energy of so spread a hole depends on the cell. At its one k-point, the perfect crystal's highest filled level lies 0.46 eV below the valence-band top, and the hole gains up to 0.19 eV by exchange with itself.", "The remaining notes are on the crystal's structure and ground state.", "In r²SCAN, a gap as narrow as this crystal's is often half the real one, or less."]}, "run_times": {"this_property": ["Our DFT code, r²SCAN DFPT permittivity and Born charges with their ground state (12 atoms, 180 k-points, 8×8×8 k-mesh for the density and further k-points of its own for the field's response): 5.0 min on 4 vCPUs (Intel Xeon 6975P-C).", "Our DFT code, RPA@r²SCAN dielectric matrix at one q-point with its ground state (12 atoms, 5 k-points, 1,286 empty bands, 150 eV screening cutoff): 27 s on 16 vCPUs (Intel Xeon).", "Our DFT code, DD-RSH-CAM single point (12 atoms, 5×5×5 k-mesh): 1.8 min on 16 vCPUs (Intel Xeon).", "Our DFT code, DD-RSH-CAM's screened stand-in single point with band energies (12 atoms, 5×5×5 k-mesh, bands at 2 k-points): 2.3 min on 16 vCPUs (Intel Xeon).", "Our DFT code, r²SCAN single point (12 atoms, 4×4×4 k-mesh): 7 s on 4 vCPUs (Intel Xeon 6975P-C).", "Our DFT code, HSE06 single point with band energies (12 atoms, 5×5×5 k-mesh, bands at 2 k-points): 1.9 min on 16 vCPUs (Intel Xeon).", "Our DFT code, r²SCAN single point with band energies (12 atoms, 135 k-points, bands at 4 k-points): 12 s on 4 vCPUs (Intel Xeon 6975P-C).", "Our DFT code, r²SCAN DFPT Γ-point phonons, permittivity and Born charges with their ground state (12 atoms, 180 k-points, 8×8×8 k-mesh for the density and further k-points of its own for the field's response): 1.9 min on 16 vCPUs (AMD EPYC).", "pydefect, finite-size charge corrections, 10 runs: 1 to 3 s each on 4 vCPUs (AMD EPYC), summing to 27 s.", "Its runs, timed or not, include those on the perfect crystal, and the semilocal search for the defect's structures."]}}